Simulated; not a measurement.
{"formula": "MgHfRuIr", "space_group": "F-43m", "property": "Bader charges", "method": {"name": "r²SCAN, with Bader's analysis of the density", "program": "our DFT code", "known_error": "In our tests on over 100 crystals, our DFT code's and VASP's mean charges of an element differed by 0.01 e in the median, and by about 0.3 e at most, in perchlorates, where our DFT code's match a calculation with all the electrons."}, "notes": ["A Bader charge is not an oxidation state: in a salt it's usually smaller, and in an alloy it also counts how the atoms share the space.", "Our own script averages the atoms' charges, and gives any maximum of the density on a bond between two like atoms of a non-metal or metalloid to those atoms.", "Electrons between the atoms, as in an electride, count as an atom's unless the density has a maximum there.", "The values leave out spin–orbit coupling."], "values": {"mean_charges_e": {"Mg": 1.6, "Hf": 1.67, "Ru": -1.23, "Ir": -2.04}, "mean_basin_volumes_Å3": {"Mg": 5.0, "Hf": 12.4, "Ru": 21.1, "Ir": 25.1}}, "structure": {"cell": {"a": 6.334}, "sites": [["Mg", "4a", 0, 0, 0], ["Hf", "4b", 0.5, 0.5, 0.5], ["Ru", "4c", 0.25, 0.25, 0.25], ["Ir", "4d", 0.75, 0.75, 0.75]], "relaxed_in": "r²SCAN", "starting_structure": "a calculated one from the Alexandria database"}, "ground_state": {"method": "r²SCAN", "program": "our DFT code", "energy_above_hull_meV_per_atom": 28, "magnetic_order": "none"}, "run_times": {"this_property": ["Our DFT code, r²SCAN single point with Bader charges (4 atoms, 15×15×15 k-mesh): 18 s on 4 vCPUs (AMD EPYC)."]}}